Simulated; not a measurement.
{"formula": "ScRhAl", "space_group": "P-62m", "property": "Bader charges", "method": {"name": "r²SCAN, with Bader's analysis of the density", "program": "our DFT code", "known_error": "In our tests on over 100 crystals, our DFT code's and VASP's mean charges of an element differed by 0.01 e in the median, and by about 0.3 e at most, in perchlorates, where our DFT code's match a calculation with all the electrons."}, "notes": ["Sites are numbered by element in the order of the structure's list, and are given only where an element's atoms differ by 0.05 e or more.", "A Bader charge is not an oxidation state: in a salt it's usually smaller, and in an alloy it also counts how the atoms share the space.", "Our own script averages the atoms' charges, and gives any maximum of the density on a bond between two like atoms of a non-metal or metalloid to those atoms.", "Electrons between the atoms, as in an electride, count as an atom's unless the density has a maximum there."], "structure": {"cell": {"a": 6.845, "c": 3.761}, "sites": [["Sc", "3f", 0.4106, 0, 0], ["Rh", "1a", 0, 0, 0], ["Rh", "2d", "1/3", "2/3", 0.5], ["Al", "3g", 0.7507, 0, 0.5]], "relaxed_in": "r²SCAN", "starting_structure": "a calculated one from the Alexandria database"}, "values": {"mean_charges_e": {"Sc": 1.58, "Rh": -2.92, "Al": 1.34}, "charges_of_unlike_sites_e": {"Rh1": -3.51, "Rh2": -2.63}, "mean_basin_volumes_Å3": {"Sc": 10.9, "Rh": 30.1, "Al": 9.9}}, "ground_state": {"method": "r²SCAN", "program": "our DFT code", "energy_above_hull_meV_per_atom": 70, "magnetic_order": "none"}, "notes_on_the_results": {"notes": ["The remaining notes are on the crystal's structure and ground state.", "Another structure of this formula, one from Alexandria in space group Pnma, lies 37 meV per atom below the crystal."]}, "run_times": {"this_property": ["Our DFT code, r²SCAN single point with Bader charges (9 atoms, 832 k-points): 68 s on 4 vCPUs (Intel Xeon)."]}}